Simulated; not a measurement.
{"formula": "BaSiN2", "space_group": "Cmce", "property": "point defect", "of": {"defect": "N vacancy", "site": ["N", "8f", 0, 0.1012, 0.4201]}, "method": {"name": "HSE06 supercell at one k-point, with the atoms held where r²SCAN left them after a search in PBEsol, and corrected for its size", "program": "VASP 6.6.1, with our DFT code for the band gap and the permittivities, and pydefect 0.10.1 for the correction", "known_error": "Seven anion vacancies' levels were 0.5 eV from measured ones on average."}, "notes": ["The remaining notes are on the crystal's structure and ground state.", "The gap in r²SCAN is typically 20 to 30% too narrow, by our tests."], "caution": "Some of these results are doubtful; see the notes after them.", "values": {"host_band_gap_eV": 4.12, "stable_charges": [3, 2, 1, 0, -1], "transition_levels": [{"charges": "+3/+2", "above_valence_band_eV": 0.26, "below_conduction_band_eV": 3.86}, {"charges": "+2/+1", "above_valence_band_eV": 0.55, "below_conduction_band_eV": 3.57}, {"charges": "+1/0", "above_valence_band_eV": 3.02, "below_conduction_band_eV": 1.1}, {"charges": "0/-1", "above_valence_band_eV": 3.08, "below_conduction_band_eV": 1.04}]}, "structure": {"cell": {"a": 5.612, "b": 11.447, "c": 7.594}, "sites": [["Ba", "8f", 0, 0.1639, 0.0639], ["Si", "8f", 0, 0.0487, 0.6402], ["N", "8e", 0.25, 0.4045, 0.25], ["N", "8f", 0, 0.1012, 0.4201]], "relaxed_in": "r²SCAN", "starting_structure": "a measured one from the Crystallography Open Database"}, "ground_state": {"method": "r²SCAN", "program": "our DFT code", "energy_above_hull_meV_per_atom": 0, "magnetic_order": "none"}, "notes_on_the_results": {"notes": ["Charges from +3 to −3 were calculated, in a supercell of 64 atoms whose images lie 9.9 Å apart. There, at one mean-value k-point, away from Γ, VASP relaxed 17 defect structures with PBEsol, and then, with r²SCAN, the best at each charge that the defect held. A relaxation stops, often at its first step in the second functional, once it is predicted to gain under 4 meV more in the first or 8 meV in the second, and that gain is counted. One that runs out of steps may have up to 50 meV left. The size correction (after Kumagai and Oba) uses a static permittivity of 14.2 to 15.8 by axis. Of two sites it is on the one that is lowest at a charge of +3, by 0.29 eV in PBEsol. Its other charges were started only there, and on another site its levels may differ.", "VASP then ran HSE06 on seven of the defect's structures and on the perfect cell, with the atoms held. Those are the states that were stable in r²SCAN or might become so, and the hybrid hasn't tested any other charge. The valence-band top is the perfect cell's highest level, moved by r²SCAN's step from its k-point to the true top, and the gap of 4.1 eV is HSE06's by our DFT code.", "As the Fermi level rises through the gap, the defect's charge goes from +3 to +2, then +1, then 0, then −1. (+3/+2) lies 0.26 eV above the valence-band top and 3.86 eV below the conduction-band bottom. (+2/+1) lies 0.55 eV above the valence-band top and 3.57 eV below the conduction-band bottom. (+1/0) lies 3.02 eV above the valence-band top and 1.10 eV below the conduction-band bottom. (0/−1) lies 3.08 eV above the valence-band top and 1.04 eV below the conduction-band bottom.", "Counting from the valence-band top, the study from r²SCAN's energies, in the same gap, has (+3/+2) at 0.22 eV; (+2/+1) at 0.63 eV; (+1/0) at 2.99 eV; (0/−1) at 3.19 eV.", "At a charge of +3, its 2 nearest Si (at first 1.78 Å away) move about 0.3 Å outwards. At a charge of +2, with one unpaired electron and 34% of the atoms' spin on two N, its 2 nearest Si (at first 1.78 Å away) move about 0.15 Å outwards. At a charge of +1, its 2 nearest Si (at first 1.78 Å away) move by under 0.05 Å on average. At a charge of 0, with one unpaired electron and 51% of the atoms' spin on two Si and one Ba, its 2 nearest Si (at first 1.78 Å away) move by under 0.05 Å on average. At a charge of −1, its 2 nearest Si (at first 1.78 Å away) move about 0.05 Å inwards.", "That near the valence-band top, and at so high a charge, (+3/+2) may not lie in the gap at all, given the error of the correction for the cell's size.", "The charge 0 is stable by only 0.03 eV, which is within this method's error, so it may not be stable at all. HSE06 often makes so wide a gap too narrow, by a few tenths of an eV or, in the widest, by over 2 eV, so levels may lie further from one edge or both than is given, and one just inside the true gap may be missed."]}, "run_times": {"this_property": ["Our DFT code, r²SCAN single point (16 atoms, 45 k-points): 7 s on 4 vCPUs (AMD EPYC).", "Our DFT code, HSE06 single point with band energies (16 atoms, 32 k-points, bands at 4 k-points): 44 s on 16 vCPUs (AMD EPYC).", "Our DFT code, r²SCAN single point with band energies (16 atoms, 90 k-points, bands at 4 k-points): 12 s on 4 vCPUs (AMD EPYC).", "Our DFT code, r²SCAN DFPT Γ-point phonons, permittivity and Born charges with their ground state (16 atoms, 45 k-points, further k-points of its own for the field's response): 33 s on 16 vCPUs (AMD EPYC).", "pydefect, finite-size charge corrections, 26 runs: 2 to 3 s each on 4 vCPUs, summing to 65 s.", "Its runs, timed or not, include those on the perfect crystal, and the semilocal search for the defect's structures."]}}